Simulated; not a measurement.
{"formula": "C7H6Cl2N4", "space_group": "P2_1/c", "property": "point defect", "of": {"defect": "Br on Cl's site", "site": ["Cl", "4e", 0.2059, 0.5389, 0.8433]}, "method": {"name": "HSE06 supercell at one k-point, with the atoms held where r²SCAN+rVV10 left them after a search in PBEsol, and corrected for its size", "program": "VASP 6.6.1, with our DFT code for the band gap and the permittivities, and pydefect 0.10.1 for the correction"}, "notes": ["Charges from +2 to −2 were calculated, in a supercell of 228 atoms whose images lie 10.0 Å apart. There, at one mean-value k-point, away from Γ, VASP relaxed 15 defect structures with PBEsol, and then, with r²SCAN+rVV10, the best at each charge that the defect held. A relaxation stops, often at its first step in the second functional, once it is predicted to gain under 4 meV more in the first or 8 meV in the second, and that gain is counted. One that runs out of steps may have up to 50 meV left. The size correction (after Kumagai and Oba) uses a static permittivity of 2.7 to 3.8 by axis. Of two sites it is on the one that is lowest at a charge of 0, by 0.12 eV in PBEsol. Its other charges were started only there, and on another site its levels may differ.", "VASP then ran HSE06 on one of the defect's structures and on the perfect cell, with the atoms held. Those are the states that were stable in r²SCAN or might become so, and the hybrid hasn't tested any other charge. The valence-band top is the perfect cell's highest level, moved by r²SCAN's step from its k-point to the true top, and the gap of 3.6 eV is HSE06's by our DFT code.", "An electron that might trap itself beside it wasn't sought. Only the nearest neighbours are listed, so longer bonds may be left out.", "The remaining notes are on the crystal's structure and ground state.", "In a crystal of molecules, the gap in r²SCAN+rVV10 was typically 35 to 45% narrower than by G₀W₀ in our tests."], "caution": "Some of these results are doubtful; see the notes after them.", "values": {"host_band_gap_eV": 3.65, "stable_charges": [0], "transition_levels": []}, "structure": {"cell": {"a": 4.127, "b": 10.005, "c": 21.21, "beta": 98.42}, "sites": [["C", "4e", 0.0611, 0.0022, 0.418], ["C", "4e", 0.0725, 0.0125, 0.9248], ["C", "4e", 0.1717, 0.0027, 0.1258], ["C", "4e", 0.1542, 0.1389, 0.4378], ["C", "4e", 0.1704, 0.1426, 0.9438], ["C", "4e", 0.2816, 0.1366, 0.1513], ["C", "4e", 0.3112, 0.6176, 0.6553], ["H", "4e", 0.1573, 0.2154, 0.1216], ["H", "4e", 0.1809, 0.5678, 0.9532], ["H", "4e", 0.2032, 0.0113, 0.5908], ["H", "4e", 0.1988, 0.5719, 0.4496], ["H", "4e", 0.2301, 0.1488, 0.2001], ["H", "4e", 0.5456, 0.1496, 0.1531], ["N", "4e", 0.0108, 0.2481, 0.9107], ["N", "4e", 0.2315, 0.74, 0.6387], ["N", "4e", 0.3879, 0.1742, 0.4842], ["N", "4e", 0.4001, 0.19, 0.9887], ["Cl", "4e", 0.2059, 0.5389, 0.8433], ["Cl", "4e", 0.3892, 0.1036, 0.7794]], "relaxed_in": "r²SCAN+rVV10", "starting_structure": "a measured one from the Crystallography Open Database"}, "ground_state": {"method": "r²SCAN+rVV10", "program": "our DFT code", "energy_above_hull_meV_per_atom": 360, "magnetic_order": "none"}, "notes_on_the_results": {"notes": ["The defect is neutral at every Fermi level, with no level found in the gap. No positive state was found to be stable in the gap. No negative state was found to be stable in the gap.", "Counting from the valence-band top, the study from r²SCAN+rVV10's energies, in the same gap, has no level in the gap.", "At a charge of 0, it has 1 C at 1.98 Å, where Cl had 1 C at 1.82 Å.", "HSE06 often makes so wide a gap too narrow, by a few tenths of an eV or, in the widest, by over 2 eV, so levels may lie further from one edge or both than is given, and one just inside the true gap may be missed.", "The remaining notes are on the crystal's structure and ground state.", "Its volume ends 6% smaller than in the measured structure from which it began. The calculation leaves out thermal and zero-point expansion."], "on_the_method": {"known_error": "This sort of defect wasn't checked systematically, but donors' levels deeper than 0.1 eV were 0.3 eV from measured ones on average, and anion vacancies' 0.5 eV."}}, "run_times": {"this_property": ["Our DFT code, r²SCAN single point, 2 runs (76 atoms): 12 s (12 k-points) and 17 s (48 k-points) on 16 vCPUs (Intel Xeon).", "Our DFT code, r²SCAN single point with band energies, 4 runs (76 atoms): from 11 s (12 k-points, bands at 8 k-points) to 31 s (12 k-points, bands at 42 k-points) on 16 vCPUs (Intel Xeon), summing to 70 s.", "Our DFT code, HSE06 single point with band energies (76 atoms, 10 k-points, bands at 2 k-points): 4.5 min on 32 vCPUs (Intel Xeon).", "Our DFT code, r²SCAN DFPT Γ-point phonons, permittivity and Born charges with their ground state (76 atoms, 20 k-points, further k-points of its own for the field's response): 4.7 min on 16 vCPUs (Intel Xeon).", "pydefect, finite-size charge corrections, 11 runs: 3 to 5 s each on 4 vCPUs, summing to 42 s.", "Its runs, timed or not, include those on the perfect crystal, and the semilocal search for the defect's structures."]}}